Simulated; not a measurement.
{"formula": "Sm4Si2O7S3", "space_group": "I4_1/amd", "property": "lattice thermal conductivity", "of": {"temperature_K": 600}, "method": {"name": "the phonons' Boltzmann equation with three-phonon, four-phonon and isotope scattering, and wave-like tunnelling between branches, on forces from r²SCAN", "program": "Our DFT code, phono3py 4.13 and FourPhonon 1.3, with our own scripts for the force constants", "known_error": "In our test of r²SCAN near 300 K on 7 crystals with such strongly damped phonons, it was typically a factor of 1.4 from the measured value, and mostly too low."}, "notes": ["The conductivity is a mean over directions, for the perfect lattice as it is at 0 K, whether or not that survives to this temperature.", "The force constants were fitted to the forces in 22 randomly displaced supercells, with Born charges found by perturbation theory in our DFT code with r²SCAN.", "The strongest bonds set the cubic forces' share, which says little of a loosely held atom.", "The carriers' medians are weighted by the heat that each mode carries, and that of the free path needn't be the product of the other two. These medians follow whichever modes still carry the heat, so more scattering can raise them.", "Branches are counted from the lowest at each wavevector.", "The phonons' mesh has 150 wavevectors, and a listed mode's share of the heat is that of all its equivalent wavevectors together. The modes nearest Γ also stand for the longer waves that the mesh misses, so their shares, and those of the lowest frequencies, depend on the mesh. The four-phonon rates are sampled at random, so the lifetime and share of a mode that is scattered mostly that way can be far off.", "Tunnelling between branches is in the conductivity, and is left out of the shares of the heat and of the medians.", "The 4f levels of Sm, which scatter phonons and hold heat in a real crystal, are left out.", "An element's sites are numbered in the order in which the structure lists them.", "Wavevectors q are in the reciprocal axes of the conventional cell.", "Our tests of these vibrations against measurement had no crystal with a partly filled 4f shell in the core.", "The remaining notes are on the crystal's structure and ground state.", "Sm is calculated as trivalent, with its 4f electrons held in the core, so their moment and levels are left out. Its PAW file is pslibrary's, regenerated with an added f projector that was set by agreement with VASP.", "Sm's empty 4f level may really lie below the conduction band, and narrow the gap.", "The gap in r²SCAN is usually too narrow, unless a real 4f level lies inside it."], "caution": "Some of these results are doubtful; see the notes after them.", "structure": {"origin_choice": 2, "cell": {"a": 11.843, "c": 13.957}, "sites": [["Sm", "16g", 0.1717, 0.4217, 0.875], ["Sm", "16h", 0, 0.0129, 0.3418], ["Si", "16h", 0, 0.1253, 0.097], ["O", "8e", 0, 0.25, 0.1465], ["O", "16h", 0, 0.0208, 0.174], ["O", "32i", 0.1202, 0.1091, 0.0427], ["S", "4a", 0, 0.75, 0.125], ["S", "4b", 0, 0.25, 0.375], ["S", "16f", 0.3521, 0, 0]], "relaxed_in": "r²SCAN", "starting_structure": "a measured one from the Crystallography Open Database"}, "values": {"conductivity_W_per_m_K": 1.0, "conductivity_by_axis_W_per_m_K": {"a": 1.1, "b": 1.1, "c": 0.85}, "isotopically_pure_conductivity_W_per_m_K": 1.0, "conductivity_in_100_nm_grains_W_per_m_K": 0.95, "conductivity_by_axis_within_one_100_nm_grain_W_per_m_K": {"a": 1.0, "b": 1.0, "c": 0.8}, "frequency_below_which_heat_is_carried_in_100_nm_grains_cm-1": {"50%": 55, "90%": 272}, "percent_of_heat_by_the_lowest_three_branches_in_100_nm_grains": 33, "lattice_thermal_diffusivity_mm2_per_s": 0.41, "isochoric_heat_capacity_MJ_per_m3_K": 2.48, "heat_carriers": {"median_free_path_nm": 3.6, "median_speed_km_per_s": 2.7, "median_lifetime_ps": 1.5, "percent_of_heat_capacity_that_carries_half_the_heat": 0.48}, "frequency_below_which_heat_is_carried_cm-1": {"50%": 49, "90%": 245}, "percent_of_heat_by_frequency_cm-1": {"0 to 50": 53, "50 to 100": 27, "100 to 150": 6, "150 to 200": 2, "200 to 250": 2, "250 to 300": 2, "300 to 350": 1, "350 to 400": 2, "400 to 450": 1, "over 450": 4}, "percent_of_heat_by_branch": {"1": 7, "2": 20, "3": 7, "4": 3, "5": 6, "6": 22, "7 to 192": 34}, "modes_that_carry_the_most_heat": [{"branch": 6, "at": "q = (1/5, 1/5, 0)", "equivalent_wavevectors": 4, "frequency_cm-1": 47, "speed_km_per_s": 5.5, "lifetime_ps": 7.0, "percent_of_heat": 7.8}, {"branch": 6, "at": "q = (0, 0, 1/3)", "equivalent_wavevectors": 2, "frequency_cm-1": 49, "speed_km_per_s": 5.9, "lifetime_ps": 7.1, "percent_of_heat": 7.8}, {"branch": 2, "at": "q = (1/5, 0, 0)", "equivalent_wavevectors": 4, "frequency_cm-1": 19, "speed_km_per_s": 3.4, "lifetime_ps": 16, "percent_of_heat": 7.5}, {"branch": 6, "at": "q = (1/5, 0, 1/3)", "equivalent_wavevectors": 8, "frequency_cm-1": 57, "speed_km_per_s": 5.0, "lifetime_ps": 1.5, "percent_of_heat": 3.5}, {"branch": 2, "at": "q = (1/5, 1/5, 0)", "equivalent_wavevectors": 4, "frequency_cm-1": 27, "speed_km_per_s": 3.2, "lifetime_ps": 9.3, "percent_of_heat": 3.4}, {"branch": 2, "at": "q = (1/5, 0, 1/3)", "equivalent_wavevectors": 8, "frequency_cm-1": 32, "speed_km_per_s": 3.8, "lifetime_ps": 2.4, "percent_of_heat": 3.3}, {"branch": 3, "at": "q = (1/5, 1/5, 1/3)", "equivalent_wavevectors": 8, "frequency_cm-1": 39, "speed_km_per_s": 3.3, "lifetime_ps": 3.1, "percent_of_heat": 2.6}, {"branch": 5, "at": "q = (1/5, 0, 0)", "equivalent_wavevectors": 4, "frequency_cm-1": 34, "speed_km_per_s": 5.8, "lifetime_ps": 1.9, "percent_of_heat": 2.5}], "heat_capacity_weighted_anharmonic_linewidth_percent_of_frequency": 6.3, "cubic_forces_at_classical_thermal_displacements_percent_of_harmonic": 20, "four_phonon_percent_of_heat_carrying_phonons_scattering": 29, "tunnelling_percent_of_conductivity": 59}, "ground_state": {"method": "r²SCAN", "program": "our DFT code", "energy_above_hull_meV_per_atom": 0, "magnetic_order_without_4f_moments": "none"}, "notes_on_the_results": {"notes": ["The conductivity would be 34% higher without four-phonon scattering, and 1% higher in the relaxation-time approximation.", "Our own correction for the longest sound waves, which phono3py's mesh samples poorly, gives 6% of the conductivity.", "The grains' walls are taken to scatter every phonon. The conductivity in grains includes 0.59 W/(m K) of tunnelling, which was calculated again with the walls' scattering added to the modes' widths. The values by axis within one grain include tunnelling.", "Tunnelling isn't calculated again for the mean values without four-phonon scattering and with one isotope of each element, but is held at 0.59 W/(m K).", "By the fitted force constants, the lowest optical mode at Γ is 25 cm⁻¹, moving the atoms mostly perpendicular to c, with 55% of its kinetic energy on Sm (54% on Sm2) and 39% on S (39% on S3); and the lowest mode of the waves that double the cell, at the zone-boundary point q = (0, 0, 1), is 18 cm⁻¹, moving the atoms mostly perpendicular to c, with 66% of its kinetic energy on Sm (53% on Sm2 and 13% on Sm1), 17% on O and 16% on S (10% on S3). Under 40 cm⁻¹ the fit can be off by tens of cm⁻¹, and can hide a weak instability. A mode can be low because its atoms are heavy, so these shares needn't show which atom is held most loosely.", "At 600 K its phonons are strongly damped. Heat then also shifts their frequencies, which is left out, and can change the value by a third or more.", "A separate calculation of its harmonic spectrum, by frozen waves, found no imaginary mode at its own wavevectors."]}, "run_times": {"this_property": ["Drawing of randomly displaced supercells: 4 s on 4 vCPUs (Intel Xeon).", "Our DFT code, r²SCAN single point, 26 runs: from 16 s (192 atoms, 2 k-points) to 2.1 min (320 atoms, 2 k-points) on 16 vCPUs, summing to 23 min.", "Our DFT code, r²SCAN DFPT permittivity and Born charges with their ground state (64 atoms, 16 k-points, 144-point k-mesh for the field's response in a reduced basis): 14 min on 32 vCPUs (Intel Xeon).", "phono3py and FourPhonon, phonon Boltzmann transport with three-phonon scattering and randomly sampled four-phonon processes, after a fit of force constants to given forces (64 atoms, 150 three-phonon q-points): 17 min on 16 vCPUs (Intel Xeon).", "Together these used 18 vCPU-hours."]}}